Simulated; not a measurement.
{"formula": "K2LaBiTe4", "space_group": "P2/m", "property": "relaxed structure and formation energy", "method": {"name": "r²SCAN+rVV10", "program": "dft"}, "notes": ["A learned potential took the relaxation's first steps, and DFT finished it. No distortion of lower symmetry was looked for, except any that an order of spins or orbitals brings, so the crystal may be unstable against one.", "The values with spin–orbit coupling rest on a further run, with no atom moved. All the others leave it out. In our tests on four compounds of Pb, formation energies lay 0.12 eV per atom below measured enthalpies on average without the coupling, and 0.03 below with it.", "The hull is built from a list of measured and predicted phases of these elements, in the same method. Most of those were relaxed by a learned potential and then loosely by DFT, which in a few left the potential's cell as it was.", "Without spin–orbit coupling, which lowers free atoms of Tl, Pb, Bi and Po, the cohesive energy is too high.", "A label such as K1 counts that element's sites, in the structure's order.", "The formation energy is relative to bcc K, double hcp La, rhombohedral Bi and trigonal Te.", "Our list of phases has no other structure of this formula, so none was compared.", "Without spin–orbit coupling, the gap in r²SCAN+rVV10 of a compound of Pb, Bi or Po can be far wider than the real one, as it is in PbTe and Bi₂Te₃.", "With spin–orbit coupling a gap in r²SCAN+rVV10 is usually too narrow, so it needn't be nearer the real one than the gap without."], "values": {"formation_energy_eV_per_atom": -1.226, "energy_above_hull_meV_per_atom": 11, "cohesive_energy_eV_per_atom": 3.56, "band_gap_eV": 1.79, "gap_is_direct": false, "least_direct_gap_eV": 1.9, "density_g_per_cm3": 5.19, "volume_Å3_per_atom": 37.45, "magnetic_order": "none", "formation_energy_with_spin_orbit_eV_per_atom": -1.19, "band_gap_with_spin_orbit_eV": 1.16, "least_direct_gap_with_spin_orbit_eV": 1.31, "dimensions_of_bonding": 3, "is_polar": false, "nearest_neighbours_Å": {"Bi–Te": 3.17, "La–Te": 3.22, "K–Te": 3.49}, "neighbours": {"K1": "6 Te at 3.54 Å [KTe₆ octahedron, angles 81 to 99°]", "K2": "6 Te at 3.49 Å [KTe₆ octahedron, angles 81 to 99°]", "La": "6 Te (4 at 3.22 and 2 at 3.23 Å) [LaTe₆ octahedron, angles 87 to 93°]", "Bi": "6 Te at 3.17 Å [BiTe₆ octahedron, angles 87 to 93°]", "Te1": "1 Bi at 3.17 Å, 2 La at 3.22 Å and 3 K (2 at 3.49 and 1 at 3.54 Å)", "Te2": "2 Bi at 3.17 Å, 1 La at 3.23 Å and 3 K (1 at 3.49 and 2 at 3.54 Å)"}, "lowest_mixture_of_other_formulas": [{"formula": "KBiTe2", "space_group": "R-3m", "share_of_atoms": 0.5, "formation_energy_eV_per_atom": -0.729, "structure_is_by_analogy": true}, {"formula": "KLaTe2", "space_group": "R-3m", "share_of_atoms": 0.5, "formation_energy_eV_per_atom": -1.745, "structure_is_from": "the Materials Project"}], "energy_above_that_mixture_meV_per_atom": 11}, "structure": {"cell": {"a": 8.001, "b": 4.612, "c": 8.545, "beta": 108.18}, "sites": [["K", "1a", 0, 0, 0], ["K", "1e", 0.5, 0.5, 0], ["La", "1f", 0, 0.5, 0.5], ["Bi", "1g", 0.5, 0, 0.5], ["Te", "2m", 0.2456, 0, 0.7196], ["Te", "2n", 0.267, 0.5, 0.2833]], "relaxed_in": "r²SCAN+rVV10", "before_relaxation": {"source": "a calculated one from the Alexandria database", "space_group": "P2/m", "cell": {"a": 8.074, "b": 4.649, "c": 8.7, "beta": 107.99}, "sites": [["K", "1a", 0, 0, 0], ["K", "1e", 0.5, 0.5, 0], ["La", "1f", 0, 0.5, 0.5], ["Bi", "1g", 0.5, 0, 0.5], ["Te", "2m", 0.2433, 0, 0.7155], ["Te", "2n", 0.2669, 0.5, 0.2869]]}}, "notes_on_the_results": {"notes": ["Through its 6 Te, La shares edges with 2 La and 4 Bi. Through its 6 Te, Bi shares edges with 4 La and 2 Bi. That count leaves out K.", "No moments survive from a start with parallel spins.", "The band gap is indirect, from Γ to the zone-boundary point k = (0, 0, 0.5). The least direct gap lies at the zone-boundary point k = (0, 0, 0.5). Here k is in the reciprocal axes of the conventional cell."], "on_the_method": {"known_error": "On compounds with a large volume per atom in our tests, it missed measured formation enthalpies by 0.06 eV per atom and volumes by 1.7% on average. Its competing phases and elements may have used any of our builds. Put on one zero, their energies agreed within 0.13 meV per atom in nine of ten, but about one magnetic run in fifty ended in another state."}}, "run_times": {"relaxation_and_ground_state": ["The learned potential PET-MAD, first guess at the structure, which DFT may not use (8 atoms): 11 s on 4 vCPUs (AMD EPYC).", "r²SCAN+rVV10 single point, 2 runs (8 atoms): 5 s (24 k-points) and 13 s (32 k-points, spin-polarised) on 4 vCPUs.", "r²SCAN+rVV10 relaxation (8 atoms, 32 k-points, 5 steps): 14 s on 4 vCPUs (Intel Xeon).", "r²SCAN+rVV10 relaxation (8 atoms, 140 k-points, 4 steps): 13 s on 16 vCPUs (Intel Xeon).", "r²SCAN+rVV10 single point with band energies (8 atoms, 32 k-points, bands at 88 k-points): 9 s on 16 vCPUs (Intel Xeon).", "r²SCAN+rVV10 single point with band energies (8 atoms, 32 k-points, bands at 37 k-points): 11 s on 4 vCPUs (AMD EPYC).", "r²SCAN+rVV10+SOC single point with band energies, 2 runs (8 atoms, 24 k-points): 11 s (with a search for the band edges over many further k-points) and 23 s (bands at 12 k-points) on 16 vCPUs (Intel Xeon).", "Together these used 19 vCPU-minutes."]}}